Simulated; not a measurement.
{"material": "amorphous SiO₂/largely crystalline HfO₂ with an oxide layer of 50% Mg and 50% Rb", "family": "dipole layers between amorphous silica and largely crystalline hafnia", "design": {"dopant": "Rb", "codopant": "Mg", "share": 50}, "added_cations_1e14_per_cm2": {"Mg": 3.63, "Rb": 3.63}, "method": "Learned potentials made this structure. NEP89 quenched the two films, and PET-MAD relaxed them, and then, with every mass set to 25 u, melted the middle of the stack at 5000 K, held it at 3200 K for 4.5 ps, cooled it to 1400 K in 9 ps and then to 100 K, and relaxed it. r²SCAN at 500 eV (PAW, Γ point, dipole correction) then relaxed it for up to 12 steps, towards 0.12 eV/Å. Atoms tagged 0 stayed where the potentials put them, and those tagged 2 moved as one body. The undoped stacks' and crystalline oxides' values were calculated beforehand in the DFT code, with the same PAW files. A threshold shift is the vacuum step of a blank, which is the same stack with a layer of HfO₂, less this stack's.", "check_against_measurements": "This method missed its check: for six elements, differences between mean shifts were 0.32 V off, where 0.25 was allowed and predicting no change gives 0.44. That supports a large change's direction, and not its size. The other quantities are unchecked. No measured shift was compared for Rb.", "limits": "There is no silicon channel, gate metal or fixed charge, and the layer was put at the interface by hand. The potentials have no explicit long-range electrostatics. PET-MAD's energies favour large dipoles more than r²SCAN's do, so it probably exaggerates differences between layers. The slab's free faces can set its gap. The melt's height is fixed by an assumed volume for each oxide, which the added thickness mostly repeats.", "note": "This is one small glass. Its step scatters from glass to glass by 0.6 to 1.2 V, depending on the layer, so only the mean of many is a prediction. A state's shares are as the DFT code divides it among the atoms, and another division would give other shares.", "zero_of_the_shifts": "The blank only adds HfO₂ to HfO₂, which should shift nothing, yet its vacuum step lies 0.26 ± 0.05 V from that of the stack with no layer, for an unknown cause. So the zero of these shifts is unsure by about that much, and those from the blank were mostly more negative than the measured ones.", "threshold_shift_of_all_cells_V": {"mean": -1.329, "standard_error": 0.092, "cells": 126, "mean_from_the_stack_with_no_layer": -1.071}, "r2SCAN": {"vacuum_step_hafnia_less_silica_eV": 0.371, "slab_gap_eV": 3.112, "highest_filled_state_shares": {"O": 0.94, "Si": 0.0, "Hf": 0.06, "Rb": 0.0, "Mg": 0.0}, "lowest_empty_state_shares": {"O": 0.68, "Si": 0.27, "Hf": 0.01, "Rb": 0.03, "Mg": 0.01}, "threshold_shift_V": -1.964, "largest_force_left_eV_per_angstrom": 0.077, "dopants": {"Mg": {"effective_coordination_number": 4.04, "oxygen_bond_angstrom": 2.002, "share_of_its_oxygens_on_Si": 0.54, "share_of_its_oxygens_on_Hf": 0.54}, "Rb": {"effective_coordination_number": 6.1, "oxygen_bond_angstrom": 2.909, "share_of_its_oxygens_on_Si": 0.61, "share_of_its_oxygens_on_Hf": 0.52}}, "Si_O_Si_bridges": 43, "oxygens_on_one_Si": 10, "O_O_bonds": 0}, "structure_from_the_learned_potentials": {"cell_angstrom": [10.5, 10.5, 29.0], "elements": "O O O Si O Si O Si O O O Si Si O Si O Si O O Si O O O Si Si O O O Si Si O Si O Si O Si O Si O Si O O Si O Si O O O O Si O O O O O O O O O O Si O Si O Si O O O O O Si O O O O O Hf O Hf Hf Hf Hf O O O O Hf O O Hf O O Hf O O Hf O O Hf O O O Hf O O O O Hf O Hf Hf O O O Hf O Hf O Hf O Hf O O Hf O O O O O O O O O O Hf Hf O Hf O Hf O O Hf O Rb O O O Rb O Mg Mg Rb Mg O O Rb Mg", "tags": "00010110010111000001011011011100011010101001101101001010110000110101000111112111221121212222221222112111212122122211121211122221211211212212211211111111111111", "positions_angstrom": [[5.747, 2.725, 7.816], [1.735, 3.892, 5.847], [0.318, 4.396, 7.994], [6.525, 2.737, 9.249], [6.294, 5.914, 7.676], [5.557, 2.275, 12.054], [1.865, 6.113, 9.279], [0.259, 4.372, 6.366], [9.318, 0.576, 5.585], [9.01, 7.306, 11.956], [5.131, 6.697, 5.58], [7.023, 9.306, 16.289], [0.724, 4.902, 9.438], [9.579, 3.267, 11.926], [8.843, 1.992, 6.246], [10.344, 5.91, 5.963], [7.461, 5.685, 8.778], [9.013, 8.357, 6.225], [1.593, 8.544, 7.949], [7.571, 7.721, 11.328], [6.5, 4.325, 5.625], [5.662, 9.238, 9.875], [6.151, 5.623, 18.9], [5.953, 2.95, 6.227], [1.738, 7.757, 9.374], [6.293, 8.099, 15.329], [3.918, 0.04, 8.812], [1.188, 3.608, 10.287], [2.548, 2.364, 13.352], [4.272, 8.991, 9.123], [9.634, 3.344, 5.756], [9.035, 6.769, 6.427], [1.346, 0.962, 8.618], [10.407, 6.77, 11.342], [7.606, 5.939, 14.34], [6.416, 5.857, 6.046], [0.949, 6.306, 12.438], [2.049, 9.017, 6.467], [7.075, 1.171, 9.516], [10.226, 0.905, 8.649], [7.195, 6.637, 10.124], [4.352, 7.884, 7.919], [3.193, 3.701, 6.575], [0.535, 8.028, 10.428], [6.368, 6.933, 14.086], [0.735, 9.336, 5.609], [3.111, 8.333, 10.085], [10.023, 5.62, 10.253], [9.304, 1.963, 7.815], [6.624, 10.42, 10.515], [8.743, 6.346, 8.0], [9.842, 10.011, 7.922], [2.332, 1.232, 14.507], [4.4, 3.028, 5.662], [7.768, 9.327, 10.974], [3.531, 5.275, 7.056], [5.532, 2.992, 10.524], [6.563, 3.088, 12.964], [7.236, 1.981, 5.91], [2.794, 10.474, 6.574], [9.833, 9.723, 6.322], [7.792, 6.409, 5.472], [0.249, 2.541, 11.18], [5.935, 0.684, 11.77], [3.943, 6.858, 6.682], [10.094, 1.317, 10.239], [7.516, 4.09, 9.095], [8.574, 9.489, 15.93], [2.828, 7.73, 5.869], [3.059, 2.506, 7.697], [2.815, 0.906, 7.927], [4.016, 2.292, 12.611], [2.621, 8.105, 19.967], [4.631, 3.052, 16.308], [3.111, 6.054, 16.217], [2.128, 5.632, 19.287], [0.472, 5.576, 23.098], [2.447, 3.883, 13.965], [9.492, 8.919, 17.723], [0.726, 1.372, 19.383], [2.223, 8.24, 21.993], [7.471, 5.577, 23.098], [0.564, 7.504, 18.087], [3.67, 0.306, 17.407], [7.473, 6.829, 21.514], [5.565, 8.069, 19.914], [9.221, 8.24, 21.996], [6.153, 2.895, 19.875], [7.47, 4.105, 21.71], [5.719, 2.989, 22.0], [0.471, 9.355, 21.71], [9.22, 4.429, 23.525], [7.473, 0.324, 23.104], [7.469, 1.578, 21.522], [9.007, 2.661, 19.811], [0.472, 0.323, 23.104], [5.726, 9.677, 23.525], [2.222, 4.427, 23.528], [1.688, 7.443, 16.416], [5.578, 0.37, 19.138], [7.474, 9.358, 21.707], [8.311, 4.279, 17.065], [7.58, 3.993, 18.92], [0.601, 9.356, 16.491], [5.716, 1.621, 23.476], [9.263, 0.107, 18.895], [2.22, 6.869, 23.465], [0.216, 6.298, 19.598], [5.721, 6.872, 23.468], [3.97, 5.576, 23.096], [5.36, 1.512, 17.236], [3.968, 4.103, 21.708], [9.219, 9.675, 23.528], [9.223, 1.619, 23.476], [2.093, 0.19, 16.211], [9.231, 8.01, 19.819], [8.928, 5.636, 15.849], [2.219, 1.617, 23.479], [7.361, 7.185, 19.202], [5.719, 4.431, 23.522], [3.857, 9.696, 19.218], [3.899, 8.01, 17.862], [2.124, 0.042, 19.553], [2.219, 2.986, 22.003], [0.471, 6.828, 21.513], [3.972, 6.829, 21.512], [2.224, 9.674, 23.523], [2.818, 8.797, 15.403], [9.224, 6.87, 23.47], [1.865, 2.839, 19.866], [8.56, 7.021, 17.36], [0.471, 1.576, 21.521], [0.343, 6.381, 15.437], [7.137, 8.923, 17.9], [9.219, 2.988, 22.002], [3.858, 6.628, 19.402], [3.968, 1.577, 21.521], [5.724, 8.24, 21.994], [9.631, 4.228, 14.557], [3.974, 0.324, 23.103], [3.976, 9.356, 21.709], [8.924, 5.432, 19.538], [7.494, 1.043, 19.521], [0.471, 4.103, 21.711], [3.855, 5.456, 11.511], [0.97, 1.407, 17.336], [4.956, 6.212, 14.312], [6.495, 7.552, 12.56], [9.081, 1.78, 15.808], [1.397, 1.957, 12.229], [4.059, 4.602, 15.187], [4.375, 7.61, 15.887], [1.278, 9.498, 12.816], [8.298, 3.91, 13.164], [7.246, 2.037, 17.806], [6.129, 0.123, 16.026], [2.081, 3.784, 17.349], [0.787, 5.05, 13.93]]}, "structure_after_r2SCAN": {"cell_angstrom": [10.5, 10.5, 29.0], "elements": "O O O Si O Si O Si O O O Si Si O Si O Si O O Si O O O Si Si O O O Si Si O Si O Si O Si O Si O Si O O Si O Si O O O O Si O O O O O O O O O O Si O Si O Si O O O O O Si O O O O O Hf O Hf Hf Hf Hf O O O O Hf O O Hf O O Hf O O Hf O O Hf O O O Hf O O O O Hf O Hf Hf O O O Hf O Hf O Hf O Hf O O Hf O O O O O O O O O O Hf Hf O Hf O Hf O O Hf O Rb O O O Rb O Mg Mg Rb Mg O O Rb Mg", "tags": "00010110010111000001011011011100011010101001101101001010110000110101000111112111221121212222221222112111212122122211121211122221211211212212211211111111111111", "positions_angstrom": [[5.747, 2.725, 7.816], [1.735, 3.892, 5.847], [0.318, 4.396, 7.994], [6.536, 2.731, 9.243], [6.294, 5.914, 7.676], [5.451, 2.213, 11.982], [1.845, 6.108, 9.263], [0.259, 4.372, 6.366], [9.318, 0.576, 5.585], [8.999, 7.336, 11.932], [5.131, 6.697, 5.58], [6.854, 9.175, 16.028], [0.681, 4.916, 9.448], [9.288, 3.229, 11.648], [8.843, 1.992, 6.246], [10.344, 5.91, 5.963], [7.461, 5.685, 8.778], [9.013, 8.357, 6.225], [1.593, 8.544, 7.949], [7.584, 7.75, 11.268], [6.5, 4.325, 5.625], [5.684, 9.23, 9.821], [5.921, 5.378, 18.473], [5.953, 2.95, 6.227], [1.734, 7.748, 9.37], [6.16, 7.914, 15.12], [3.918, 0.04, 8.812], [1.087, 3.602, 10.287], [2.446, 2.294, 13.22], [4.28, 8.99, 9.113], [9.634, 3.344, 5.756], [9.035, 6.769, 6.427], [1.346, 0.962, 8.618], [10.398, 6.812, 11.337], [7.523, 5.805, 14.021], [6.416, 5.857, 6.046], [0.96, 6.299, 12.386], [2.049, 9.017, 6.467], [7.09, 1.168, 9.468], [10.226, 0.905, 8.649], [7.199, 6.646, 10.088], [4.352, 7.884, 7.919], [3.193, 3.701, 6.575], [0.54, 8.055, 10.411], [6.285, 6.82, 13.856], [0.735, 9.336, 5.609], [3.12, 8.319, 10.064], [9.993, 5.677, 10.227], [9.304, 1.963, 7.815], [6.646, 10.415, 10.462], [8.743, 6.346, 8.0], [9.842, 10.011, 7.922], [2.289, 1.127, 14.325], [4.4, 3.028, 5.662], [7.807, 9.342, 10.883], [3.531, 5.275, 7.056], [5.498, 2.957, 10.468], [6.381, 3.053, 12.941], [7.236, 1.981, 5.91], [2.794, 10.474, 6.574], [9.833, 9.723, 6.322], [7.792, 6.409, 5.472], [0.086, 2.532, 11.128], [5.917, 0.647, 11.706], [3.943, 6.858, 6.682], [10.053, 1.241, 10.216], [7.516, 4.09, 9.095], [8.392, 9.356, 15.633], [2.828, 7.73, 5.869], [3.059, 2.506, 7.697], [2.815, 0.906, 7.927], [3.864, 2.146, 12.381], [2.409, 7.878, 19.583], [4.555, 2.928, 16.066], [3.063, 5.906, 15.938], [1.902, 5.447, 18.793], [0.216, 5.303, 22.69], [2.43, 3.812, 13.797], [9.312, 8.716, 17.424], [0.434, 1.188, 18.984], [1.967, 7.968, 21.585], [7.214, 5.304, 22.69], [0.342, 7.363, 17.851], [3.442, 0.199, 17.124], [7.216, 6.556, 21.106], [5.316, 7.8, 19.506], [8.965, 7.967, 21.588], [5.884, 2.622, 19.408], [7.213, 3.832, 21.302], [5.462, 2.716, 21.592], [0.214, 9.082, 21.302], [8.963, 4.156, 23.117], [7.216, 0.051, 22.696], [7.213, 1.305, 21.114], [8.772, 2.398, 19.426], [0.215, 0.05, 22.696], [5.469, 9.404, 23.117], [1.965, 4.154, 23.119], [1.626, 7.303, 16.29], [5.365, 0.107, 18.823], [7.218, 9.085, 21.298], [8.052, 4.037, 16.636], [7.34, 3.708, 18.502], [0.449, 9.137, 16.225], [5.46, 1.348, 23.068], [9.105, -0.146, 18.618], [1.963, 6.596, 23.057], [-0.027, 6.019, 19.21], [5.465, 6.599, 23.059], [3.714, 5.304, 22.688], [5.163, 1.341, 16.99], [3.711, 3.83, 21.299], [8.963, 9.402, 23.12], [8.966, 1.346, 23.068], [1.867, 0.036, 15.963], [8.971, 7.733, 19.46], [8.818, 5.44, 15.584], [1.962, 1.344, 23.07], [7.132, 6.93, 18.832], [5.462, 4.158, 23.114], [3.588, 9.523, 18.916], [3.607, 7.885, 17.496], [1.798, -0.196, 19.106], [1.963, 2.713, 21.594], [0.214, 6.555, 21.104], [3.715, 6.556, 21.104], [1.967, 9.402, 23.115], [2.643, 8.641, 15.088], [8.967, 6.597, 23.062], [1.62, 2.621, 19.47], [8.344, 6.837, 17.007], [0.214, 1.304, 21.112], [0.285, 6.109, 15.425], [6.988, 8.787, 17.632], [8.963, 2.716, 21.593], [3.651, 6.41, 18.992], [3.712, 1.305, 21.112], [5.468, 7.968, 21.585], [9.592, 4.122, 14.243], [3.717, 0.051, 22.695], [3.719, 9.084, 21.301], [8.679, 5.161, 19.109], [7.298, 0.727, 19.146], [0.215, 3.83, 21.302], [3.762, 5.316, 11.456], [0.655, 1.267, 16.932], [4.868, 6.088, 13.973], [6.44, 7.604, 12.417], [8.821, 1.59, 15.277], [1.189, 1.964, 12.203], [4.061, 4.494, 14.984], [4.218, 7.504, 15.549], [2.027, 9.417, 12.526], [8.125, 3.942, 12.974], [7.116, 1.725, 17.434], [5.882, -0.077, 15.739], [1.951, 3.554, 16.95], [0.794, 4.994, 13.854]]}, "run_times": ["melt and quench of 2 cells with the learned potential PET-MAD, 64 runs (158 atoms): 4,064 to 5,571 s each on 4 vCPUs (AMD EPYC).", "r²SCAN relaxation, 126 runs (158 atoms): 115 to 1,168 s each on 16 vCPUs (AMD EPYC, Intel Xeon).", "HSE06 single point, 4 runs (158 atoms): 514 to 966 s each on 16 vCPUs (AMD EPYC, Intel Xeon)."]}